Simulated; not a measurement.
{"subject": "a clean grain boundary", "material": "Zr (hcp)", "boundary": "(21-32) twin boundary", "method": "Plane-wave PAW DFT in our DFT code, at 0 K, without vibrations or spin–orbit coupling. The cell is a periodic bicrystal of 56 atoms, with two equivalent boundaries about 14 Å apart. r²SCAN relaxed its atoms (to 0.01 eV/Å, from a shaken start in place of the program's test for saddles) and its third vector, with the other two held at r²SCAN's bulk lattice. The boundary's energy is the bicrystal's excess over the perfect crystal, on the same k-points in the plane. The work of separation is the energy to part one boundary into two faces in the same repeat, so it has no plastic work and no larger reconstruction. The faces are as the cut leaves them, and may keep part of the boundary. r²SCAN relaxed the faces on a coarser mesh, and their energy is on the bicrystal's. The values in PBEsol and RPBE are single points on r²SCAN's structures, scaled evenly to each method's own bulk volume. The bicrystal's mesh has 70 k-points, a Gaussian smearing of 0.15 eV is extrapolated to none, and the smooth cutoff's middle is 450 eV in r²SCAN, 450 eV in PBEsol and 450 eV in RPBE. The search for lower electronic states was on for these energies.", "search": "Potentials only proposed the structures. 4,682 trials, many with annealing, varied the grains' slide and the boundary's number of atoms, in repeats of up to 2 coincidence cells. Most ran on the learned potential NEP89, and the learned potential PET-MAD ranked the best. The first two searches, which were independent, ended on the same energy. r²SCAN relaxed 6 candidates, and this is the lowest that ended soundly, or the simplest within 0.003 J/m² plus 0.7% of it. The cut is the weakest that the potential found among 36 flat and wavy ones, with the two weakest compared in r²SCAN.", "lab_check": "This sort missed its lab check, of clean boundaries in metals. The median of three of our higher-energy boundaries stood for a polycrystal. The energies were measured hot, and ours are at 0 K. Works of separation are unchecked.", "our_tests": "These are of samples from all our crystals. Of 62 boundaries searched again, about three times as long and from other seeds, 4 fell by 3 to 5% in energy and no other by over 1%. In 30, grains 1.7 times as thick changed the energy by 1.3% on average (at most 6.5%), and the excess volume by 0.03 Å (10% of its mean). Relaxing 13 again, with no symmetry and the program's own tolerances and test for saddles, left 12 within 0.5%, while one grain of the other transformed. On six, VASP's r²SCAN was within 3% of our DFT code's in the work of separation, and in the energy within 4%, or 0.003 J/m² for a twin of 0.02.", "doubts": ["In our r²SCAN single points the ω phase lies about 15 meV an atom below hcp, so an ω-like core would be favoured."], "geometry": {"relation": "The upper grain is the lower one turned by 180° about the boundary's normal.", "disorientation_deg": 49, "lower_grain's_directions": {"x": "[2-1-1-3]"}, "r²SCAN_lattice_constants_A": [3.245, 3.245, 5.154], "in_series": ["twins by 180° about the boundary's normal"]}, "boundary_energy_J_m2": {"r²SCAN": 0.666, "PBEsol": 0.614, "RPBE": 0.639}, "work_of_separation_J_m2": {"r²SCAN": 2.99, "PBEsol": 3.18, "RPBE": 2.57}, "agreement": "The methods agree on the sign of the boundary's energy, and span 8% of r²SCAN's value. The methods agree on the sign of the work of separation, and span 20% of r²SCAN's value.", "r²SCAN_plain_faces": {"about": "r²SCAN relaxed the perfect crystal's slab, 14 Å thick or more and in its smallest repeat, at the flat cut on this plane that the potential found weakest. Where the grains' planes differ, it's the mean of their two slabs. The work to those faces is the work of that cleaving less the boundary's energy.", "work_of_cleaving_the_perfect_crystal_J_m2": 3.66, "work_of_separation_to_those_faces_J_m2": 2.99}, "r²SCAN_form": {"about": "A bond joins atoms within 3.9 Å. An atom is disturbed if its nearest shells, of twelve or more atoms, lie, as a root mean square, over a tenth of the shortest bond from their places in either grain. A hole's radius is the distance from its middle to the nearest nucleus. Counts are for one boundary.", "excess_volume_A3_per_A2": 0.03, "repeat_in_coincidence_cells": 1, "repeat's_area_A2": 47.9, "the_boundary's_plane_is": "no mirror or glide plane", "disturbed_atoms_per_nm2": 27.2, "net_bonds_missing_per_nm2": 0.0, "bonds_cut_in_separation_per_nm2": 39.7, "shortest_distances_A": {"bicrystal": {"Zr–Zr": 2.87}, "bulk": {"Zr–Zr": 3.19}}, "roomiest_hole's_radius_A": {"bicrystal": 2.27, "bulk": 2.27}}, "r²SCAN_sites": {"about": "The 12 most disturbed of the boundary's unlike sites, and then the bulk's.", "columns": ["element", "height_over_the_boundary_A", "in_each_repeat", "bonds", "shortest_bond_A", "mean_bond_A", "voronoi_volume_A3"], "rows": [["Zr", -0.04, 1, 12, 2.87, 3.17, 21.4], ["Zr", -0.02, 1, 12, 3.06, 3.36, 26.2], ["Zr", 0.55, 1, 12, 2.9, 3.19, 21.8], ["Zr", 1.36, 1, 12, 3.03, 3.23, 23.8], ["Zr", -0.89, 1, 13, 3.01, 3.32, 24.0], ["Zr", 0.86, 1, 12, 2.9, 3.28, 24.5], ["Zr", -2.13, 1, 11, 2.94, 3.15, 22.6], ["Zr", -2.25, 1, 14, 2.96, 3.36, 24.6], ["Zr", 2.1, 1, 12, 2.96, 3.24, 23.5], ["Zr", 2.69, 1, 11, 2.87, 3.15, 22.8], ["Zr", -1.64, 1, 12, 2.98, 3.23, 23.3], ["Zr", -2.78, 1, 11, 3.03, 3.2, 23.9], ["Zr", "bulk", null, 12, 3.19, 3.22, 23.5]]}, "r²SCAN_other_forms": [{"repeat_in_coincidence_cells": 1, "boundary_energy_J_m2": 0.666, "excess_volume_A3_per_A2": 0.03}, {"repeat_in_coincidence_cells": 1, "boundary_energy_J_m2": 0.674, "excess_volume_A3_per_A2": 0.0}], "r²SCAN_structure": {"about": "The relaxed bicrystal, in Cartesian Å. One boundary lies at z = 13.78, and the other at about 0.", "cell": [[6.091, 0.0, 0.0], [2.632, 7.859, 0.0], [0.0, 0.0, 27.552]], "atoms": ["Zr 6.41 5.45 0.55", "Zr 2.84 0.32 0.86", "Zr 4.77 2.89 1.36", "Zr 1.87 3.36 2.10", "Zr 4.18 5.81 2.69", "Zr 7.26 6.69 3.06", "Zr 0.70 0.96 3.37", "Zr 3.73 1.63 4.06", "Zr 5.95 4.01 4.37", "Zr 2.87 4.58 5.15", "Zr 5.05 6.90 5.45", "Zr 8.07 7.55 6.01", "Zr 1.56 1.99 6.30", "Zr 4.61 2.68 6.94", "Zr 6.76 4.97 7.40", "Zr 3.73 5.68 8.05", "Zr 3.27 0.14 8.41", "Zr 6.28 0.81 8.89", "Zr 2.45 3.05 9.18", "Zr 5.45 3.65 10.07", "Zr 7.61 6.07 10.25", "Zr 4.55 6.69 11.00", "Zr 4.19 0.87 11.53", "Zr 1.16 1.80 11.64", "Zr 3.25 4.20 12.13", "Zr 6.45 5.14 12.89", "Zr 5.30 2.50 13.74", "Zr 2.78 7.43 13.76", "Zr 2.32 2.41 14.32", "Zr 5.88 7.53 14.64", "Zr 3.95 4.96 15.13", "Zr 6.85 4.50 15.88", "Zr 4.54 2.04 16.47", "Zr 1.47 1.17 16.83", "Zr 8.02 6.90 17.15", "Zr 4.99 6.22 17.83", "Zr 2.77 3.85 18.15", "Zr 5.86 3.28 18.93", "Zr 3.68 0.96 19.23", "Zr 0.65 0.31 19.79", "Zr 7.16 5.87 20.08", "Zr 4.11 5.18 20.72", "Zr 1.96 2.88 21.18", "Zr 4.99 2.18 21.83", "Zr 5.46 7.72 22.18", "Zr 2.44 7.05 22.67", "Zr 6.27 4.81 22.96", "Zr 3.28 4.21 23.84", "Zr 1.11 1.79 24.03", "Zr 4.18 1.17 24.77", "Zr 4.53 6.99 25.31", "Zr 7.56 6.06 25.42", "Zr 5.47 3.66 25.91", "Zr 2.27 2.72 26.66", "Zr 3.42 5.36 27.51", "Zr 5.95 0.43 27.53"]}, "notes_on_the_results": {"doubts": ["In r²SCAN and RPBE the cleaved cell is spin-polarised."]}, "run_times": ["search for the boundary's low forms, on the learned potential NEP89 (in LAMMPS) and the learned potential PET-MAD, 2 runs: 802 to 835 s each on 16 vCPUs (AMD EPYC).", "r²SCAN relaxation of the bulk, in our DFT code (2 atoms): 30 s on 16 vCPUs (AMD EPYC).", "r²SCAN relaxation of one form of the boundary, with single points of it and of the perfect crystal, in our DFT code, 6 runs (52 to 108 atoms): 204 to 615 s each on 16 vCPUs (AMD EPYC 9755, AMD EPYC 9R45, Intel Xeon, Intel Xeon 6975P-C).", "r²SCAN single points of the bicrystal and the perfect crystal, in our DFT code (56 atoms): 595 s on 16 vCPUs (Intel Xeon).", "search for the weakest cut, on the learned potential PET-MAD (56 atoms): 37 s on 16 vCPUs (Intel Xeon).", "r²SCAN relaxation and single point of the cleaved cell, in our DFT code, 2 runs (56 atoms): 7,657 to 8,801 s each on 16 vCPUs (AMD EPYC, Intel Xeon).", "PBEsol relaxation of the bulk, in our DFT code (2 atoms): 18 s on 16 vCPUs (AMD EPYC).", "PBEsol single points of the bicrystal and the perfect crystal, in our DFT code (56 atoms): 20 s on one H100.", "PBEsol single point of the cleaved cell, in our DFT code (56 atoms): 27 s on one H100.", "RPBE relaxation of the bulk, in our DFT code (2 atoms): 19 s on 16 vCPUs (AMD EPYC).", "RPBE single points of the bicrystal and the perfect crystal, in our DFT code (56 atoms): 21 s on one H100.", "RPBE single point of the cleaved cell, in our DFT code (56 atoms): 37 s on one H100.", "r²SCAN single points of the bicrystal and the perfect crystal, in our DFT code, 2 runs (52 to 56 atoms): 42 to 43 s each on one H100.", "search for the perfect crystal's weakest flat cut, on the learned potential PET-MAD (30 atoms): 36 s on 8 vCPUs (AMD EPYC).", "r²SCAN relaxation and single point of the cleaved cell, in our DFT code (30 atoms): 127 s on one H100."]}